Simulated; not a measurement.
{"formula": "KBC4N4", "space_group": "I4_1/a", "property": "band gap", "method": {"name": "HSE06, without phonons or spin–orbit coupling, but for the values that name the coupling", "program": "dft"}, "notes": ["HSE06's band edges were sought on its k-mesh, at points where the ground state's bands lie at or near their edges, and where its own levels pointed to a narrower gap. So a place that symmetry doesn't fix is usually taken from those bands, and is only rough.", "Coordinates of k are in the reciprocal axes of the conventional cell."], "structure": {"origin_choice": 2, "cell": {"a": 6.992, "c": 14.18}, "sites": [["K", "4a", 0, 0.25, 0.125], ["B", "4b", 0, 0.25, 0.625], ["C", "16f", 0.1075, 0.0974, 0.6883], ["N", "16f", 0.1872, 0.4845, 0.2672]], "relaxed_in": "r²SCAN", "starting_structure": "a calculated one from the Materials Project"}, "values": {"band_gap_eV": 7.85, "gap_type": "indirect", "valence_top_at": "zone-boundary point k = (0, 0, 1)", "conduction_bottom_at": "near k = (0.09, 0.5, 0)", "least_direct_gap_eV": 7.89, "least_direct_gap_at": "near k = (0.5, 0, 0)", "band_gap_with_spin_orbit_eV": 7.85}, "ground_state": {"method": "r²SCAN", "program": "dft", "energy_above_hull_meV_per_atom": 403, "band_gap_eV": 6.69, "magnetic_order": "none"}, "notes_on_the_results": {"notes": ["Spin–orbit coupling doesn't change the gap in r²SCAN on this structure, and so is taken not to change HSE06's."], "on_the_method": {"known_error": "In our tests on 19 crystals other than halides to which it gave over 6 eV, HSE06 missed the measured gap, mostly an edge of absorption, by 0.65 eV on average, and was usually too narrow."}}, "run_times": {"this_property": ["HSE06 single point with band energies (20 atoms, 16 k-points, bands at 3 k-points): 13 s on 16 vCPUs (AMD EPYC).", "r²SCAN+SOC single point with band energies (20 atoms, 32 k-points, with a search for the band edges over many further k-points): 10 s on 16 vCPUs (AMD EPYC).", "Together these used 6.1 vCPU-minutes.", "Of these, the runs added for a study of the band edges with spin–orbit coupling (methods run: r²SCAN+SOC) used 2.7 vCPU-minutes.", "A calculation may also rest on runs that weren't added for it."]}}